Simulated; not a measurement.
{"formula": "Ce2PuSb2N2", "space_group": "C2/m", "property": "magnetic ground state among collinear orders", "method": {"name": "r²SCAN", "program": "dft", "known_error": "On compounds of Ce, Yb and the actinides in our tests, it told rightly whether a magnet has a net moment or is an antiferromagnet in 29 of 41, and gave moments to 30 of 43 that have no magnetic order."}, "notes": ["The moments are spins alone, and a site's is that within a sphere whose radius is about 0.4 of its atom's shortest bond.", "The values with spin–orbit coupling rest on a further run, with no atom moved and the spins started along c. All the others leave it out. A small change in an actinide's spin doesn't show that the coupling matters little.", "r²SCAN leaves the 4f electron of trivalent Ce at the Fermi level, which can make an insulator a metal. A partly filled 4f shell has several states in r²SCAN, and a calculation can end in one that is up to 0.1 eV per atom above the lowest.", "A partly filled 5f shell has several states in r²SCAN, and a calculation can end in one that is up to 0.1 eV per atom above the lowest, with another gap and another ranking of the magnetic orders.", "The moments on plutonium are the spins alone, without the orbital moment, which opposes the spin and is usually as large or larger. The real moments on plutonium, and their order, may be quite different, or they may vanish.", "The fillings of the 5f orbitals in these states weren't compared, so some of the difference between them may not be a coupling of the spins.", "r²SCAN puts the filled 5f levels of plutonium too high and the empty ones too low, so the real gap may be much wider than r²SCAN's."], "caution": "Some of these results are doubtful; see the notes after them.", "structure": {"cell": {"a": 12.482, "b": 4.068, "c": 7.3, "beta": 119.51}, "sites": [["Ce", "4i", 0.2035, 0, 0.7718], ["Pu", "2a", 0, 0, 0], ["Sb", "4i", 0.4427, 0, 0.6464], ["N", "4i", 0.1998, 0, 0.0794]], "relaxed_in": "r²SCAN", "starting_structure": "a calculated one from the Alexandria database"}, "values": {"magnetic_order": "antiferromagnetic", "kind_of_order_is_decided_in_this_method": true, "net_moment_μB_per_formula_unit": 0.0, "site_moments_μB": {"Ce": [0.24, -0.24], "Pu": [3.99, -3.99], "Sb": [0.06, -0.06], "N": [0.08, -0.08]}, "with_spin_orbit": {"sizes_of_spin_moments_μB": {"Ce": 0.24, "Pu": 3.76}}, "without_it_on_the_same_k_points": {"sizes_of_spin_moments_μB": {"Ce": 0.24, "Pu": 3.99}}, "list_of_orders": [{"order": "the ground state's order (spins opposed in none of the Pu–Pu pairs at 4.07 Å, none at 6.56 Å, all at 7.09 Å and all at 7.40 Å)", "energy_meV_per_magnetic_atom": -53}, {"order": "spins opposed in none of the Pu–Pu pairs at 4.07 Å, all at 6.56 Å, none at 7.09 Å and all at 7.40 Å", "energy_meV_per_magnetic_atom": -43}, {"order": "spins opposed in none of the Pu–Pu pairs at 4.07 Å, all at 6.56 Å, all at 7.09 Å and none at 7.40 Å", "energy_meV_per_magnetic_atom": -8.0}, {"order": "parallel spins", "energy_meV_per_magnetic_atom": 0}, {"order": "spins opposed in all of the Pu–Pu pairs at 4.07 Å, half at 6.56 Å, half at 7.09 Å and all at 7.40 Å", "energy_meV_per_magnetic_atom": 14.0}]}, "ground_state": {"method": "r²SCAN", "program": "dft", "energy_above_hull_meV_per_atom": 16}, "notes_on_the_results": {"notes": ["By their coarse meshes of k-points, the list's energies can be several meV off.", "Spins are parallel out to 6.56 Å, and opposed in all of the Pu–Pu pairs at 7.18 Å and in all at 7.30 Å. The spins form alternating (001) layers, 6.4 Å apart.", "This is the lowest state found from six collinear starts. The list's distances and energies, per Pu, are from rougher runs with fewer k-points, on the structure relaxed from parallel spins. With the two compared states relaxed and with the full k-points, this state lies 64 meV per Pu below parallel spins. The list leaves out further states, from +14.7 up."]}}